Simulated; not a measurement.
{"formula": "PaCl4", "space_group": "I4_1/amd", "property": "infrared spectrum", "method": {"name": "r²SCAN+rVV10, from the harmonic vibrations at Γ and the Born charges, with those charges from Berry phases, and with the electronic permittivity in HSE06", "program": "dft", "known_error": "In our tests of r²SCAN on 200 measured infrared and Raman lines of 41 crystals, half of the frequencies were within 1.6% and nine in ten within 7%, soft ones worst, but no intensity was compared with a measurement; none of those tests was on a magnet."}, "notes": ["In our tests HSE06's electronic permittivity was 5% below the measured one in MnO, and 7 to 25% below PBEsol+U's in four oxides.", "By symmetry, the optical modes are 2A1g + 3B1g + B2g + 4Eg, seen in Raman spectra alone; 2A2u + 3Eu, seen in infrared spectra alone; and A1u + A2g + B1u + 2B2u, seen in neither.", "Only a few kinds of bond are examined in naming a mode's motion, so it may also stretch others.", "The lines are at their harmonic, transverse frequencies. Stability away from Γ wasn't calculated. Intensities are areas, averaged over directions and for a mole of the formula as it's written. A relative one has the largest as 100, and is null where symmetry forbids the line. Brackets give the direction of the field that is absorbed. Only the main shares of the kinetic energy are given.", "The values leave out spin–orbit coupling.", "The remaining notes are on the crystal's structure and ground state.", "Few compounds of Pa have been made, so a missing competing phase is likelier than usual.", "A partly filled 5f shell has several states in r²SCAN, and a calculation can end in one that is up to 0.1 eV per atom above the lowest, with another gap and another ranking of the magnetic orders.", "r²SCAN puts the filled 5f levels of protactinium too high and the empty ones too low, so the real gap may be much wider than r²SCAN's, as it was by 1.5 to 2 eV in our tests of three dioxides.", "With spin–orbit coupling a gap in r²SCAN+rVV10 is usually too narrow, so it needn't be nearer the real one than the gap without.", "r²SCAN+rVV10 can choose the wrong magnetic order, or give one to a crystal that really has none."], "caution": "Some of these results are doubtful; see the notes after them.", "structure": {"origin_choice": 2, "cell": {"a": 8.384, "c": 7.481}, "sites": [["Pa", "4a", 0, 0.75, 0.125], ["Cl", "16h", 0, 0.0619, 0.2009]], "relaxed_in": "r²SCAN+rVV10", "starting_structure": "a measured one from the Crystallography Open Database"}, "values": {"infrared_active_lines": 5, "strongest_line_cm-1": 223, "its_intensity_km_per_mol": 669, "total_intensity_km_per_mol": 1312, "highest_polar_longitudinal_frequency_cm-1": 308, "lines": [{"frequency_cm-1": 13, "symmetry": "B1u", "relative_intensity": null, "raman_active": false, "kinetic_energy": "Cl 100%"}, {"frequency_cm-1": 60, "symmetry": "Eg", "relative_intensity": null, "raman_active": true, "kinetic_energy": "Cl 98%"}, {"frequency_cm-1": 66, "symmetry": "B1g", "relative_intensity": null, "raman_active": true, "kinetic_energy": "Pa 98%"}, {"frequency_cm-1": 68, "symmetry": "B2g", "relative_intensity": null, "raman_active": true, "kinetic_energy": "Cl 100%"}, {"frequency_cm-1": 77, "symmetry": "A2g", "relative_intensity": null, "raman_active": false, "kinetic_energy": "Cl 100%"}, {"frequency_cm-1": 94, "symmetry": "Eu (⊥ c)", "relative_intensity": 42, "raman_active": false, "kinetic_energy": "Cl 76%, Pa 24%"}, {"frequency_cm-1": 100, "symmetry": "Eg", "relative_intensity": null, "raman_active": true, "kinetic_energy": "Pa 76%, Cl 24%"}, {"frequency_cm-1": 132, "symmetry": "A1u", "relative_intensity": null, "raman_active": false, "kinetic_energy": "Cl 100%"}, {"frequency_cm-1": 149, "symmetry": "Eu (⊥ c)", "relative_intensity": 27, "raman_active": false, "kinetic_energy": "Cl 100%", "motion": "stretches Pa–Cl"}, {"frequency_cm-1": 162, "symmetry": "A2u (∥ c)", "relative_intensity": 28, "raman_active": false, "kinetic_energy": "Cl 68%, Pa 32%", "motion": "stretches Pa–Cl"}, {"frequency_cm-1": 180, "symmetry": "A1g", "relative_intensity": null, "raman_active": true, "kinetic_energy": "Cl 100%", "motion": "stretches Pa–Cl"}, {"frequency_cm-1": 188, "symmetry": "Eg", "relative_intensity": null, "raman_active": true, "kinetic_energy": "Cl 91%", "motion": "stretches Pa–Cl"}, {"frequency_cm-1": 197, "symmetry": "B2u", "relative_intensity": null, "raman_active": false, "kinetic_energy": "Cl 100%"}, {"frequency_cm-1": 210, "symmetry": "B1g", "relative_intensity": null, "raman_active": true, "kinetic_energy": "Cl 98%", "motion": "stretches Pa–Cl"}, {"frequency_cm-1": 223, "symmetry": "Eu (⊥ c)", "relative_intensity": 100, "raman_active": false, "kinetic_energy": "Cl 86%", "motion": "stretches Pa–Cl"}, {"frequency_cm-1": 264, "symmetry": "A2u (∥ c)", "relative_intensity": 0, "raman_active": false, "kinetic_energy": "Cl 94%", "motion": "stretches Pa–Cl"}, {"frequency_cm-1": 265, "symmetry": "Eg", "relative_intensity": null, "raman_active": true, "kinetic_energy": "Cl 87%", "motion": "stretches Pa–Cl"}, {"frequency_cm-1": 280, "symmetry": "B1g", "relative_intensity": null, "raman_active": true, "kinetic_energy": "Cl 100%", "motion": "stretches Pa–Cl"}, {"frequency_cm-1": 305, "symmetry": "A1g", "relative_intensity": null, "raman_active": true, "kinetic_energy": "Cl 100%", "motion": "stretches Pa–Cl"}, {"frequency_cm-1": 325, "symmetry": "B2u", "relative_intensity": null, "raman_active": false, "kinetic_energy": "Cl 100%", "motion": "stretches Pa–Cl"}]}, "ground_state": {"method": "r²SCAN+rVV10", "program": "dft", "energy_above_hull_meV_per_atom": 0, "magnetic_order": "antiferromagnetic"}, "notes_on_the_results": {"notes": ["The Born charges, as means over directions and each element's atoms, are 5.39 for Pa and −1.35 for Cl. A line's dipole needn't follow from the mean Born charges, since their principal values run from 3.88 to 6.15 for Pa and from −2.74 to −0.44 for Cl.", "The lowest vibration at Γ, at 13 cm⁻¹, is too near zero to tell whether the crystal would distort.", "The remaining notes are on the crystal's structure and ground state.", "The ground state's moments on protactinium are the spins alone, without the orbital moments that spin–orbit coupling brings. The real moments on protactinium, and their order, may be quite different, or they may vanish."]}, "run_times": {"this_property": ["r²SCAN+rVV10 finite-difference Γ-point phonons with their ground state (10 atoms, 5×5×5 k-mesh, spin-polarised): 8.9 min on 16 vCPUs (AMD EPYC).", "r²SCAN+rVV10 single point with Berry-phase polarisation, 7 runs (10 atoms, 6×6×6 k-mesh, spin-polarised): 43 s to 1.9 min each on 16 vCPUs (AMD EPYC), summing to 9.6 min.", "HSE06 single point (10 atoms, 3×3×3 k-mesh, spin-polarised): 51 s on 16 vCPUs (AMD EPYC).", "HSE06 DFPT permittivity and Born charges with their ground state (10 atoms, 3×3×3 k-mesh, spin-polarised): 5.8 min on 32 vCPUs (AMD EPYC).", "Together these used 8.2 vCPU-hours."]}}